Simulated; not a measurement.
{"formula": "K2Ca(CO3)2", "space_group": "R-3m", "property": "the elastic constants, and the bulk, shear and Young's moduli", "method": {"name": "small strains, starting from the crystal as relaxed in revTPSS", "program": "VASP 6.6.1", "run_in": "revTPSS", "as_run": ["VASP strained the relaxed crystal, in revTPSS."], "by_quantity": ["bulk modulus: revTPSS, Hill's mean"], "in_general": "The cell is strained slightly along each independent direction, its atoms are relaxed, and the elastic constants are read from the stresses, in the ground state's own method and magnetic order. The moduli are Hill's means for a dense polycrystal at 0 K. They say how a perfect crystal gives at first, and nothing of when it yields or breaks. Our DFT code, VASP or ABINIT gives the forces and stresses, and our own scripts fit the constants to them. Outside our DFT code they also relax the atoms, and they correct VASP's stress for its cutoff."}, "notes": ["VASP strained the relaxed crystal, in revTPSS."], "caution": "Some of these results are doubtful; see the notes after them.", "values": {"bulk_modulus_in_GPa": 41, "shear_modulus_in_GPa": 23, "Young's_modulus_in_GPa": 57}, "structure": {"cell": {"a": 5.402, "c": 18.369}, "sites": [["K", "6c", 0, 0, 0.2096], ["Ca", "3a", 0, 0, 0], ["C", "6c", 0, 0, 0.4117], ["O", "18h", 0.1386, 0.8614, 0.5878]], "relaxed_in": "revTPSS", "starting_structure": "a measured one from the Crystallography Open Database"}, "notes_on_the_results": {"notes": ["Elastic constants in GPa (atoms relaxed under strains of about 1%, x along a and y in the plane of a and b): C₁₁ = 110, C₁₂ = 29.9, C₁₃ = 22.2, C₃₃ = 43.3, C₄₄ = 13.8, C₁₄ = −5.9.", "A polycrystal, by Hill's mean: bulk modulus 41.3 GPa, shear modulus 22.6 GPa, Young's modulus 57.2 GPa, Poisson's ratio 0.27. The crystal is so anisotropic that the mean is only a rough guide, since Reuss's and Voigt's bounds put the shear modulus between 19.0 and 26.1 GPa."]}, "run_times": {"this_calculation": ["The learned potential PET-OMat, finite-difference Hessian to precondition DFT's relaxation, 5 runs (11 atoms): 7 to 12 s each on 4 vCPUs (Intel Xeon), summing to 53 s.", "VASP, revTPSS relaxation in a fixed cell for the elastic constants, 5 runs (11 atoms, 162 k-points): from 79 s (2 steps) to 5.0 min (4 steps) on 16 vCPUs (AMD EPYC), summing to 19 min.", "Together these used 5.2 vCPU-hours."]}}